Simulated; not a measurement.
{"material": "amorphous SiO₂/largely crystalline HfO₂ with an oxide layer of 50% Ba and 50% Y, at 3.6×10¹⁴ cations/cm²", "family": "thinner and thicker dipole layers between amorphous silica and largely crystalline hafnia", "design": {"dopant": "Y", "codopant": "Ba", "share": 50, "cations": 4}, "added_cations_1e14_per_cm2": {"Ba": 1.81, "Y": 1.81}, "method": "Learned potentials made this structure. NEP89 quenched the two films, and PET-MAD relaxed them, and then, with every mass set to 25 u, melted the middle of the stack at 5000 K, held it at 3200 K for 4.5 ps, cooled it to 1400 K in 9 ps and then to 100 K, and relaxed it. r²SCAN at 500 eV (PAW, Γ point, dipole correction) then relaxed it for up to 12 steps, towards 0.12 eV/Å. Atoms tagged 0 stayed where the potentials put them, and those tagged 2 moved as one body. The undoped stacks' and crystalline oxides' values were calculated beforehand in the DFT code, with the same PAW files. A threshold shift is the vacuum step of a blank, which is the same stack with a layer of HfO₂, less this stack's. The blank's layer has as many cations as this one. What HSE06 adds to the blank is taken from a blank with eight. No cell was tested for whether bonds still join the silica to the hafnia.", "check_against_measurements": "At this dose the method failed its check. With La, Al and Y, mean shifts from the blank were 0.165 V off, where predicting no shift gives 0.166, though the three came out in the measured order. From the stack with no layer, which wasn't the check's zero, they were 0.05 V off. The measured values were interpolated or scaled from other doses, and the other elements and quantities are unchecked at this one. No measured shift was compared for Ba. Measured with Y alone, in other stacks: −0.14 V for 0.1 nm of its oxide, and −0.22 V for 0.7 nm (Zheng et al., IEEE Transactions on Electron Devices, 2022).", "limits": "There is no silicon channel, gate metal or fixed charge, and the layer was put at the interface by hand. The potentials have no explicit long-range electrostatics. PET-MAD's energies favour large dipoles more than r²SCAN's do, so it probably exaggerates differences between layers. The slab's free faces can set its gap. The melt's height is fixed by an assumed volume for each oxide, which the added thickness mostly repeats.", "note": "This is one small glass. Its step scatters from glass to glass by 0.6 to 1.2 V, depending on the layer, so only the mean of many is a prediction. A state's shares are as the DFT code divides it among the atoms, and another division would give other shares.", "zero_of_the_shifts": "The blank only adds HfO₂ to HfO₂, which should shift nothing, yet its vacuum step lies 0.21 ± 0.05 V from that of the stack with no layer, for an unknown cause. So the zero of these shifts is unsure by about that much, and those from the blank were mostly more negative than the measured ones.", "threshold_shift_of_all_cells_V": {"mean": -0.535, "standard_error": 0.074, "cells": 128, "mean_from_the_stack_with_no_layer": -0.322}, "r2SCAN": {"vacuum_step_hafnia_less_silica_eV": -0.171, "slab_gap_eV": 3.977, "highest_filled_state_shares": {"O": 0.96, "Si": 0.0, "Hf": 0.04, "Ba": 0.0, "Y": 0.0}, "lowest_empty_state_shares": {"O": 0.71, "Si": 0.23, "Hf": 0.04, "Ba": 0.01, "Y": 0.01}, "threshold_shift_V": -1.204, "largest_force_left_eV_per_angstrom": 0.089, "dopants": {"Ba": {"effective_coordination_number": 6.44, "oxygen_bond_angstrom": 2.792, "share_of_its_oxygens_on_Si": 0.23, "share_of_its_oxygens_on_Hf": 0.85}, "Y": {"effective_coordination_number": 5.09, "oxygen_bond_angstrom": 2.252, "share_of_its_oxygens_on_Si": 0.4, "share_of_its_oxygens_on_Hf": 0.7}}, "Si_O_Si_bridges": 46, "oxygens_on_one_Si": 4, "O_O_bonds": 0}, "structure_from_the_learned_potentials": {"cell_angstrom": [10.5, 10.5, 28.0], "elements": "O O O O Si O O Si O O O Si O O Si O O Si O O O O O O O O O O Si O Si O Si O O Si O Si O O O O Si O Si O O Si O O Si Si Si O O Si O O O O O Si Si O Si Si O Si Si Si O O O O O O O O O O Hf Hf Hf Hf Hf O Hf O O Hf Hf O O O O O O O O Hf O O O Hf Hf O Hf O O Hf Hf O Hf O O Hf O O O O O O Hf O O Hf Hf Hf O O Hf Hf Hf O Hf O O O O O O O O O Ba O O O Y Ba O Y O", "tags": "010000101011000010001100101101100111011101101010101010001111111000110110212121212221211122121222221122121221111222212111122112112111222211111221111111111", "positions_angstrom": [[1.927, 1.31, 7.685], [7.343, 10.185, 12.653], [3.949, 4.829, 5.914], [0.362, 1.265, 5.564], [1.901, 1.433, 6.052], [4.692, 8.739, 5.429], [6.547, 6.881, 11.89], [2.369, 4.428, 6.043], [1.463, 3.195, 14.954], [0.579, 6.617, 7.487], [10.484, 6.587, 11.903], [5.875, 5.662, 12.804], [9.398, 4.539, 7.264], [5.057, 4.369, 8.114], [8.849, 8.543, 6.109], [2.846, 0.21, 5.537], [1.31, 9.429, 15.985], [0.757, 1.27, 8.801], [10.086, 7.746, 5.388], [2.122, 8.178, 5.908], [8.958, 1.356, 11.271], [10.16, 3.793, 11.848], [7.41, 8.107, 5.476], [7.438, 3.297, 8.49], [5.367, 2.987, 10.294], [5.612, 6.641, 6.723], [5.216, 7.779, 9.512], [1.086, 0.034, 9.797], [5.364, 5.053, 6.683], [2.724, 5.319, 14.313], [5.177, 2.919, 11.913], [6.166, 9.104, 7.548], [8.04, 3.655, 7.013], [3.738, 3.357, 12.539], [0.164, 5.187, 9.628], [8.824, 8.451, 9.253], [9.86, 1.13, 7.996], [10.314, 2.251, 11.314], [5.43, 1.339, 12.179], [1.969, 5.014, 11.67], [2.357, 2.89, 5.49], [8.236, 9.82, 9.943], [6.386, 6.906, 10.224], [6.804, 4.389, 6.202], [3.092, 4.833, 12.83], [1.598, 4.3, 7.499], [3.157, 0.511, 11.379], [5.981, 8.136, 6.24], [4.743, 9.227, 12.441], [1.528, 5.65, 5.289], [1.649, 0.067, 11.323], [9.491, 1.085, 6.409], [6.112, 3.931, 9.236], [8.904, 10.156, 5.958], [3.611, 9.394, 7.735], [0.962, 7.053, 5.97], [6.382, 6.063, 14.281], [10.317, 8.188, 9.845], [7.868, 7.298, 9.792], [0.492, 2.492, 9.835], [6.386, 5.323, 9.982], [8.461, 10.313, 11.502], [4.703, 10.482, 11.491], [8.875, 8.168, 7.683], [4.966, 9.235, 8.626], [0.256, 5.11, 8.002], [6.205, 4.071, 12.532], [0.429, 5.132, 11.229], [3.306, 9.262, 6.136], [0.076, 8.147, 11.435], [5.097, 10.3, 9.857], [8.444, 2.309, 6.189], [2.532, 6.599, 22.649], [2.264, 0.255, 18.898], [2.528, 1.35, 22.652], [4.187, 9.757, 16.882], [6.03, 9.039, 22.708], [9.599, 2.839, 18.791], [4.277, 1.389, 20.698], [0.324, 8.294, 17.994], [9.531, 5.228, 21.178], [4.28, 2.643, 22.282], [0.781, 7.891, 22.28], [9.137, 4.356, 17.552], [7.779, 7.892, 22.279], [10.438, 1.056, 16.724], [1.015, 6.537, 18.531], [9.578, 0.209, 18.983], [7.779, 1.392, 20.697], [0.78, 2.641, 22.28], [0.747, 1.639, 18.554], [2.531, 9.04, 22.711], [9.072, 8.71, 15.087], [0.782, 4.113, 20.892], [0.776, 1.391, 20.696], [2.53, 3.791, 22.709], [9.529, 6.596, 22.65], [7.777, 6.642, 20.695], [9.448, 5.805, 19.034], [2.42, 9.21, 17.616], [6.028, 6.598, 22.65], [9.53, 3.787, 22.703], [8.036, 8.56, 17.735], [2.532, 10.478, 21.183], [9.773, 9.478, 16.725], [6.03, 1.35, 22.652], [6.03, 5.228, 21.179], [0.493, 5.121, 17.076], [9.006, 1.298, 14.036], [7.473, 6.831, 18.584], [2.3, 4.531, 16.239], [7.78, 9.365, 20.892], [6.03, 10.478, 21.182], [9.531, 9.036, 22.703], [6.031, 3.79, 22.706], [7.958, 1.416, 18.52], [4.278, 6.64, 20.693], [6.304, 9.415, 15.109], [2.746, 7.801, 18.994], [4.337, 4.594, 16.868], [5.954, 5.468, 19.109], [4.28, 4.113, 20.892], [4.28, 7.89, 22.28], [6.116, 2.301, 15.012], [2.629, 6.617, 16.864], [7.78, 2.643, 22.28], [6.184, 9.49, 17.193], [4.123, 6.31, 18.427], [4.28, 9.363, 20.893], [2.547, 5.19, 19.112], [10.28, 2.268, 15.154], [7.187, 0.772, 14.59], [9.532, 10.478, 21.18], [0.784, 9.364, 20.893], [2.53, 5.228, 21.179], [7.78, 4.114, 20.891], [6.245, 0.274, 18.857], [7.728, 5.707, 16.983], [1.98, 2.876, 17.63], [7.218, 3.111, 17.742], [1.42, 9.006, 11.867], [9.53, 1.346, 22.652], [0.779, 6.639, 20.695], [9.0, 3.623, 15.694], [4.378, 2.289, 18.318], [4.301, 5.903, 12.468], [9.376, 9.024, 12.115], [5.639, 7.684, 17.937], [6.376, 4.248, 15.902], [3.323, 8.218, 14.308], [7.77, 0.458, 16.631], [7.526, 8.166, 13.794], [0.827, 1.243, 12.132]]}, "structure_after_r2SCAN": {"cell_angstrom": [10.5, 10.5, 28.0], "elements": "O O O O Si O O Si O O O Si O O Si O O Si O O O O O O O O O O Si O Si O Si O O Si O Si O O O O Si O Si O O Si O O Si Si Si O O Si O O O O O Si Si O Si Si O Si Si Si O O O O O O O O O O Hf Hf Hf Hf Hf O Hf O O Hf Hf O O O O O O O O Hf O O O Hf Hf O Hf O O Hf Hf O Hf O O Hf O O O O O O Hf O O Hf Hf Hf O O Hf Hf Hf O Hf O O O O O O O O O Ba O O O Y Ba O Y O", "tags": "010000101011000010001100101101100111011101101010101010001111111000110110212121212221211122121222221122121221111222212111122112112111222211111221111111111", "positions_angstrom": [[1.927, 1.31, 7.685], [7.202, 10.321, 12.326], [3.949, 4.829, 5.914], [0.362, 1.265, 5.564], [1.901, 1.433, 6.052], [4.692, 8.739, 5.429], [6.503, 6.883, 11.787], [2.369, 4.428, 6.043], [1.205, 3.544, 14.495], [0.579, 6.617, 7.487], [10.363, 6.612, 11.883], [5.668, 5.746, 12.636], [9.398, 4.539, 7.264], [5.057, 4.369, 8.114], [8.849, 8.543, 6.109], [2.846, 0.21, 5.537], [0.987, 9.637, 15.566], [0.757, 1.27, 8.801], [10.086, 7.746, 5.388], [2.122, 8.178, 5.908], [8.977, 1.39, 11.016], [10.045, 3.804, 11.788], [7.41, 8.107, 5.476], [7.438, 3.297, 8.49], [5.388, 2.974, 10.305], [5.612, 6.641, 6.723], [5.194, 7.771, 9.459], [1.105, 0.048, 9.806], [5.364, 5.053, 6.683], [2.698, 5.551, 14.01], [5.086, 2.962, 11.914], [6.166, 9.104, 7.548], [8.04, 3.655, 7.013], [3.605, 3.392, 12.414], [0.006, 5.209, 9.589], [8.829, 8.454, 9.23], [9.86, 1.13, 7.996], [10.299, 2.284, 11.232], [5.327, 1.377, 12.238], [1.837, 5.014, 11.457], [2.357, 2.89, 5.49], [8.214, 9.854, 9.768], [6.38, 6.899, 10.14], [6.804, 4.389, 6.202], [2.985, 4.904, 12.577], [1.598, 4.3, 7.499], [3.148, 0.38, 11.498], [5.981, 8.136, 6.24], [4.883, 9.131, 12.354], [1.528, 5.65, 5.289], [1.612, 0.063, 11.352], [9.491, 1.085, 6.409], [6.114, 3.916, 9.23], [8.904, 10.156, 5.958], [3.611, 9.394, 7.735], [0.962, 7.053, 5.97], [5.902, 6.29, 14.121], [10.318, 8.19, 9.818], [7.866, 7.311, 9.767], [0.562, 2.532, 9.798], [6.425, 5.318, 9.921], [8.422, 10.388, 11.309], [4.734, 10.447, 11.494], [8.875, 8.168, 7.683], [4.966, 9.235, 8.626], [0.256, 5.11, 8.002], [6.079, 4.151, 12.532], [0.277, 5.167, 11.18], [3.306, 9.262, 6.136], [-0.01, 8.176, 11.423], [5.072, 10.318, 9.846], [8.444, 2.309, 6.189], [2.197, 6.865, 22.223], [1.931, 0.546, 18.486], [2.193, 1.616, 22.226], [3.846, 10.011, 16.555], [5.694, 9.305, 22.282], [9.28, 3.118, 18.368], [3.942, 1.655, 20.272], [-0.01, 8.574, 17.605], [9.195, 5.494, 20.752], [3.945, 2.908, 21.856], [0.446, 8.157, 21.853], [8.857, 4.625, 17.097], [7.444, 8.158, 21.853], [10.189, 1.293, 16.299], [0.673, 6.819, 18.133], [9.254, 0.491, 18.551], [7.444, 1.658, 20.271], [0.445, 2.907, 21.854], [0.4, 1.909, 18.148], [2.195, 9.306, 22.285], [8.647, 8.979, 14.75], [0.446, 4.379, 20.465], [0.441, 1.656, 20.27], [2.195, 4.056, 22.283], [9.193, 6.862, 22.224], [7.442, 6.907, 20.269], [9.12, 6.059, 18.608], [2.058, 9.477, 17.236], [5.693, 6.864, 22.223], [9.195, 4.053, 22.277], [7.698, 8.82, 17.382], [2.197, 10.744, 20.757], [9.428, 9.752, 16.336], [5.694, 1.615, 22.226], [5.694, 5.494, 20.752], [0.177, 5.466, 16.622], [8.711, 1.583, 13.665], [7.159, 7.061, 18.158], [1.987, 4.803, 15.885], [7.444, 9.63, 20.466], [5.695, 10.744, 20.756], [9.195, 9.302, 22.277], [5.695, 4.056, 22.28], [7.635, 1.711, 18.133], [3.942, 6.905, 20.266], [5.931, 9.762, 14.81], [2.401, 8.065, 18.592], [3.989, 4.819, 16.568], [5.638, 5.725, 18.681], [3.944, 4.378, 20.466], [3.944, 8.156, 21.854], [5.782, 2.502, 14.79], [2.353, 6.913, 16.442], [7.445, 2.908, 21.854], [5.86, 9.751, 16.856], [3.805, 6.567, 18.042], [3.945, 9.628, 20.467], [2.193, 5.459, 18.679], [10.077, 2.499, 14.728], [6.903, 1.04, 14.266], [9.196, 10.744, 20.754], [0.448, 9.63, 20.467], [2.195, 5.493, 20.753], [7.444, 4.38, 20.464], [5.911, 0.553, 18.465], [7.442, 5.955, 16.542], [1.615, 3.148, 17.192], [6.916, 3.39, 17.349], [1.344, 9.004, 11.881], [9.195, 1.612, 22.226], [0.444, 6.905, 20.269], [8.814, 3.837, 15.282], [4.0, 2.406, 17.835], [4.187, 5.879, 12.006], [9.313, 9.142, 11.983], [5.316, 7.908, 17.468], [5.981, 4.489, 15.632], [3.065, 8.325, 14.178], [7.508, 0.714, 16.279], [7.017, 8.392, 13.54], [0.785, 1.28, 12.107]]}, "run_times": ["melt and quench of 2 cells with the learned potential PET-MAD, 64 runs (153 atoms): 1,870 to 5,090 s each on 4 vCPUs (AMD EPYC, Intel Xeon).", "r²SCAN relaxation, 128 runs (153 atoms): 103 to 1,250 s each on 16 vCPUs (AMD EPYC, Intel Xeon).", "HSE06 single point, 4 runs (153 atoms): 381 to 768 s each on 16 vCPUs (AMD EPYC, Intel Xeon)."]}